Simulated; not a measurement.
{"formula": "AgTi4S8", "space_group": "F-43m", "property": "plasma frequency and Fermi velocity", "method": {"name": "r²SCAN", "program": "The DFT code and BoltzTraP2 26.3.1", "known_error": "In our tests on 28 metals, its plasma frequencies missed the measured ones by 13% in the median and were mostly too high, most of all in the magnets Fe and FeSn, at 1.7 and 2.6 times the measured."}, "notes": ["BoltzTraP2 interpolated the bands from 35 irreducible k-points. The sums over the Fermi surface are at 300 K, without spin–orbit coupling. The plasma frequency is Drude's, unscreened. All electrons are taken to have one mean free path λ, which isn't calculated. Correlations that make electrons heavier are left out."], "structure": {"cell": {"a": 10.13}, "sites": [["Ag", "4a", 0, 0, 0], ["Ti", "16e", 0.3793, 0.3793, 0.3793], ["S", "16e", 0.137, 0.137, 0.137], ["S", "16e", 0.6189, 0.6189, 0.6189]], "relaxed_in": "r²SCAN", "starting_structure": "a calculated one from the Alexandria database"}, "values": {"plasma_frequency_eV": 1.74, "rms_fermi_velocity_1e5_m_per_s": 2.18, "resistivity_times_mean_free_path_1e-16_ohm_m2": 37.1}, "ground_state": {"method": "r²SCAN", "program": "dft", "energy_above_hull_meV_per_atom": 22, "magnetic_order": "none"}, "notes_on_the_results": {"notes": ["On their own k-mesh, these sums have 0.49 states per eV and atom at the Fermi level.", "The remaining notes are on the crystal's structure and ground state.", "The crystal lies 22 meV per atom above another structure of this formula, one built by analogy with a form of LiTi₄S₈, in space group C2/m."]}, "run_times": {"this_property": ["r²SCAN single point with band energies, 2 runs (13 atoms, 6×6×6 k-mesh): 24 s (bands at 20 k-points) and 31 s (bands at 35 k-points) on 4 vCPUs (Intel Xeon).", "r²SCAN single point with band energies (13 atoms, 6×6×6 k-mesh, bands at 320 k-points): 19 s on 16 vCPUs (AMD EPYC).", "BoltzTraP2, band interpolation and Boltzmann transport, 2 runs (13 atoms, 6 bands): 3 s (20 irreducible k-points) and 3 s (35 irreducible k-points) on 4 vCPUs (AMD EPYC).", "Together these used 9.1 vCPU-minutes."]}}